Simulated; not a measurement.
{"formula": "CdSe", "space_group": "P6_3/m", "property": "lattice thermal conductivity", "of": {"temperature_K": 300}, "method": {"name": "the phonons' Boltzmann equation with three-phonon, four-phonon and isotope scattering, and wave-like tunnelling between branches, on forces from r²SCAN+rVV10", "program": "The DFT code, phono3py 4.13 and FourPhonon 1.3, with our own scripts for the force constants", "known_error": "In our test of r²SCAN near 300 K on 7 crystals with such strongly damped phonons, it was typically a factor of 1.4 from the measured value, and mostly too low."}, "notes": ["The conductivity is a mean over directions, for the perfect lattice as it is at 0 K, whether or not that survives to this temperature.", "The force constants were fitted to the forces in 90 randomly displaced supercells, with Born charges found by perturbation theory with r²SCAN.", "The strongest bonds set the cubic forces' share, which says little of a loosely held atom.", "The carriers' medians are weighted by the heat that each mode carries, and that of the free path needn't be the product of the other two. These medians follow whichever modes still carry the heat, so more scattering can raise them.", "The carriers' speed along a direction is only its part that way, and the figures that name no direction are of the mean.", "Branches are counted from the lowest at each wavevector.", "The phonons' mesh has 735 wavevectors, and a listed mode's share of the heat is that of all its equivalent wavevectors together. The modes nearest Γ also stand for the longer waves that the mesh misses, so their shares, and those of the lowest frequencies, depend on the mesh. The four-phonon rates are sampled at random, so the lifetime and share of a mode that is scattered mostly that way can be far off.", "Tunnelling between branches is in the conductivity, and is left out of the shares of the heat and of the medians.", "Wavevectors q are in the reciprocal axes of the conventional cell.", "The remaining notes are on the crystal's structure and ground state.", "The gap in r²SCAN+rVV10 is typically 20 to 30% too narrow, by our tests."], "caution": "Some of these results are doubtful; see the notes after them.", "values": {"conductivity_W_per_m_K": 0.9, "conductivity_by_axis_W_per_m_K": {"a": 0.67, "b": 0.67, "c": 1.4}, "isotopically_pure_conductivity_W_per_m_K": 0.91, "conductivity_in_100_nm_grains_W_per_m_K": 0.71, "conductivity_by_axis_within_one_100_nm_grain_W_per_m_K": {"a": 0.5, "b": 0.5, "c": 1.1}, "frequency_below_which_heat_is_carried_in_100_nm_grains_cm-1": {"50%": 27, "90%": 101}, "percent_of_heat_by_the_lowest_three_branches_in_100_nm_grains": 50, "lattice_thermal_diffusivity_mm2_per_s": 0.79, "isochoric_heat_capacity_MJ_per_m3_K": 1.15, "heat_carriers": {"median_free_path_nm": 18, "median_speed_km_per_s": 1.2, "median_lifetime_ps": 13, "percent_of_heat_capacity_that_carries_half_the_heat": 1.3}, "heat_carriers_along_the_best_direction": {"median_speed_km_per_s": 1.0, "median_lifetime_ps": 8.7, "percent_of_heat_capacity_that_carries_half_the_heat": 2.0}, "heat_carriers_along_the_worst_direction": {"median_speed_km_per_s": 0.92, "median_lifetime_ps": 28, "percent_of_heat_capacity_that_carries_half_the_heat": 0.32}, "frequency_below_which_heat_is_carried_cm-1": {"50%": 23, "90%": 92}, "percent_of_heat_by_frequency_cm-1": {"0 to 20": 45, "20 to 40": 27, "40 to 60": 12, "60 to 80": 3, "80 to 100": 5, "100 to 120": 4, "over 120": 4}, "percent_of_heat_by_branch": {"1": 21, "2": 24, "3": 15, "4": 3, "5": 3, "6": 5, "7 to 36": 28}, "modes_that_carry_the_most_heat": [{"branch": 3, "at": "q = (1/7, 0, 0)", "equivalent_wavevectors": 6, "frequency_cm-1": 17, "speed_km_per_s": 3.1, "lifetime_ps": 29, "percent_of_heat": 5.2}, {"branch": 2, "at": "q = (1/7, 0, 1/15)", "equivalent_wavevectors": 12, "frequency_cm-1": 10, "speed_km_per_s": 1.3, "lifetime_ps": 81, "percent_of_heat": 4.3}, {"branch": 3, "at": "q = (1/7, 0, 1/15)", "equivalent_wavevectors": 12, "frequency_cm-1": 24, "speed_km_per_s": 3.1, "lifetime_ps": 12, "percent_of_heat": 3.8}, {"branch": 1, "at": "q = (1/7, 0, 0)", "equivalent_wavevectors": 6, "frequency_cm-1": 6, "speed_km_per_s": 1.1, "lifetime_ps": 130, "percent_of_heat": 3.2}, {"branch": 1, "at": "q = (1/7, 0, 1/15)", "equivalent_wavevectors": 12, "frequency_cm-1": 9, "speed_km_per_s": 1.3, "lifetime_ps": 59, "percent_of_heat": 3.1}, {"branch": 2, "at": "q = (1/7, 0, 0)", "equivalent_wavevectors": 6, "frequency_cm-1": 7, "speed_km_per_s": 1.4, "lifetime_ps": 79, "percent_of_heat": 2.7}, {"branch": 2, "at": "q = (1/7, 0, 2/15)", "equivalent_wavevectors": 12, "frequency_cm-1": 14, "speed_km_per_s": 1.4, "lifetime_ps": 46, "percent_of_heat": 2.2}, {"branch": 2, "at": "q = (1/7, 1/7, 1/15)", "equivalent_wavevectors": 12, "frequency_cm-1": 14, "speed_km_per_s": 1.3, "lifetime_ps": 47, "percent_of_heat": 2.2}], "heat_capacity_weighted_anharmonic_linewidth_percent_of_frequency": 4.0, "cubic_forces_at_classical_thermal_displacements_percent_of_harmonic": 25, "four_phonon_percent_of_heat_carrying_phonons_scattering": 34, "tunnelling_percent_of_conductivity": 12}, "measured": ["Measured on CdSe (wurtzite, P63mc): thermal conductivity 6.2 W/(m K) (single crystal).", "Measured on CdSe (hexagonal, point group 6mm, P63mc): thermal conductivity 6.2 W/(m K) (single crystal, in the basal plane, 293 K).", "Measured on CdSe (hexagonal, P63mc): thermal conductivity 6.9 W/(m K) (single crystal, along c).", "Measured on CdSe (wurtzite, P63mc): thermal conductivity 0.09 W/(cm K), or 9 W/(m K) (300 K).", "Measured on CdSe (hexagonal, P63mc): thermal conductivity 6.9 W/(m K) (single crystal, along c, undoped)."], "structure": {"cell": {"a": 10.439, "c": 4.421}, "sites": [["Cd", "6h", 0.0764, 0.4142, 0.25], ["Se", "6h", 0.0858, 0.6795, 0.25]], "relaxed_in": "r²SCAN+rVV10", "starting_structure": "a calculated one from the Alexandria database"}, "ground_state": {"method": "r²SCAN+rVV10", "program": "dft", "energy_above_hull_meV_per_atom": 130, "magnetic_order": "none"}, "notes_on_the_results": {"notes": ["The conductivity would be 61% higher without four-phonon scattering, and 1% lower in the relaxation-time approximation.", "Our own correction for the longest sound waves, which phono3py's mesh samples poorly, gives 10% of the conductivity.", "The grains' walls are taken to scatter every phonon. The conductivity in grains includes 0.11 W/(m K) of tunnelling, which was calculated again with the walls' scattering added to the modes' widths. The values by axis within one grain include tunnelling.", "Tunnelling isn't calculated again for the mean values without four-phonon scattering and with one isotope of each element, but is held at 0.11 W/(m K).", "By the fitted force constants, the lowest optical mode at Γ is 25 cm⁻¹, moving the atoms mostly along c, with 66% of its kinetic energy on Cd and 34% on Se; and the lowest mode of the waves that double the cell, at M, is 15 cm⁻¹, moving the atoms mostly perpendicular to c, with 59% of its kinetic energy on Cd and 41% on Se. Under 40 cm⁻¹ the fit can be off by tens of cm⁻¹, and can hide a weak instability. A mode can be low because its atoms are heavy, so these shares needn't show which atom is held most loosely.", "At 300 K its phonons are strongly damped. Heat then also shifts their frequencies, which is left out, and can change the value by a third or more.", "A separate calculation of its harmonic spectrum, by frozen waves, found no imaginary mode at its own wavevectors.", "The remaining notes are on the crystal's structure and ground state.", "The crystal lies 130 meV per atom above another structure of this formula, a measured one (COD 9016056) in space group P6_3mc."]}, "run_times": {"this_property": ["Drawing of randomly displaced supercells: 1 s on 4 vCPUs (AMD EPYC).", "r²SCAN+rVV10 single point, 94 runs: from 14 s (36 atoms, 4 k-points) to 97 s (60 atoms, 2×2×2 k-mesh) on 16 vCPUs (Intel Xeon), summing to 49 min.", "r²SCAN DFPT permittivity and Born charges with their ground state (12 atoms, 63 k-points, 250-point k-mesh for the density and further k-points of its own for the field's response): 1.9 min on 16 vCPUs (Intel Xeon).", "phono3py and FourPhonon, phonon Boltzmann transport with three-phonon scattering and randomly sampled four-phonon processes, after a fit of force constants to given forces (12 atoms, 735 three-phonon q-points): 2.5 min on 16 vCPUs (Intel Xeon).", "Together these used 14 vCPU-hours."]}}